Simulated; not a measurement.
{"formula": "MnCu4Al", "space_group": "Cmmm", "property": "magnetocrystalline anisotropy and orbital moments", "method": {"name": "r²SCAN with spin–orbit coupling, in the projected form, by second variation, summed by tetrahedra", "program": "dft", "known_error": "On 20 ferromagnetic metals in our tests, given their measured structures and orders, it had the measured easy direction for 16 and the anisotropy constant within a factor of two for 10, but another order can reverse its sign. r²SCAN has no unique form for spins that can tilt. On 60 random magnets with small cells, in the DFT code but with smearing, older PAW data and coarser k-meshes, the spin–orbit part in its multicollinear form, which we trust less, differed from the projected form's by a median of 21%, and had the other sign for 6. In the projected form, second variation came within 10% of self-consistent runs for 56 of the 58 of those that had both."}, "notes": ["The anisotropy field is 2K/M, the magnetic hardness is √(K/μ₀M²), and the bound on the energy product is for a coercivity as large as that field.", "The anisotropy is for 0 K, and includes the dipolar energy. We haven't tested the orbital moments against measurements.", "An element's sites are numbered as they come in the structure.", "The remaining notes are on the crystal's structure and ground state.", "r²SCAN can give a metal moments that are too large, or that the real one lacks, and can choose the wrong order."], "values": {"anisotropy_constant_MJ_per_m3": 0.082, "anisotropy_energy_meV_per_magnetic_atom": 0.038, "easy_axis": "b", "hard_axis": "a", "direction_is_clear_of_the_k_point_error": true, "anisotropy_field_T": 0.34, "magnetic_hardness_parameter": 0.54, "bound_on_the_energy_product_kJ_per_m3": 71, "spin_magnetisation_T": 0.6, "orbital_moments_μB": {"spins along b": {"Mn": 0.013, "Cu1": 0.003, "Cu2": 0.002}, "spins along c": {"Mn": 0.009, "Cu1": 0.005, "Cu2": 0.002}}}, "structure": {"cell": {"a": 4.251, "b": 8.22, "c": 4.248}, "sites": [["Mn", "2a", 0, 0, 0], ["Cu", "4i", 0, 0.3314, 0], ["Cu", "4j", 0, 0.1709, 0.5], ["Al", "2c", 0.5, 0, 0.5]], "relaxed_in": "r²SCAN", "starting_structure": "a calculated one from the Alexandria database"}, "ground_state": {"method": "r²SCAN", "program": "dft", "energy_above_hull_meV_per_atom": 14, "magnetic_order": "ferromagnetic"}, "notes_on_the_results": {"notes": ["Spin–orbit coupling is added to the collinear state by second variation. In r²SCAN the spin moments within atomic spheres are Mn 3.75, Cu1 0.04, Al −0.04 μB.", "The easiest direction is b. Spins along c cost 0.0379 meV per magnetic atom more, and along a, the hardest, 0.0638. The barrier between the first two is K = 0.082 MJ/m³, to within about 0.010 from the k-points and how they are summed.", "In meV per magnetic atom, the energy along c less that along b is made of +0.0312 from spin–orbit coupling in second variation with smearing, +0.0030 from removing the smearing and +0.0037 from the dipolar fields between the atoms (without a sample's shape). Half the change in each element's spin–orbit energy is Mn +0.0657, Cu −0.0329, Al −0.0008. That splits what two elements cause together equally between them, and would add up to the first part if second order were exact.", "Orbital moments are means over a site's atoms, projected on orthogonalised (Löwdin) atomic orbitals, in second variation, and positive where parallel to the atom's spin.", "The dipolar part is summed over the spin density of the run without spin–orbit coupling. It leaves out each atom's field on itself, taking an atom to be all the points that lie nearest to it. With touching spheres as the atoms, it would be +0.0027 meV per magnetic atom, in place of +0.0037.", "In its projected form, r²SCAN sees the spin density only along the direction that is being tested, so a tilt of the spins away from that direction has no exchange field.", "The finest k-mesh has 5,400 points. The directions' energies are summed on it by tetrahedra, which have no smearing but converge more slowly with the k-mesh. The density, the spin and orbital moments and the elements' shares have a Gaussian smearing of 0.1 eV. The PAW data and the cutoff, of 528 eV, are the defaults of the DFT code."]}, "run_times": {"this_property": ["r²SCAN single point (6 atoms, 675 k-points, spin-polarised): 23 s on 4 vCPUs (Intel Xeon).", "NumPy and SciPy, dipolar sum over the spin density: 3 s on 4 vCPUs (Intel Xeon).", "r²SCAN single point with force-theorem magnetic anisotropy, continued from the converged state (6 atoms, 675 k-points, 5,400-point k-mesh for the non-self-consistent bands, spin-polarised): 3.3 min on 4 vCPUs (Intel Xeon).", "Together these used 15 vCPU-minutes."]}}